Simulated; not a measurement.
{"formula": "Zr2Ti3Ni4", "space_group": "P2_1/c", "property": "Bader charges", "method": {"name": "r²SCAN, with Bader's analysis of the density", "program": "our DFT code", "known_error": "In our tests on over 100 crystals, our DFT code's and VASP's mean charges of an element differed by 0.01 e in the median, and by about 0.3 e at most, in perchlorates, where our DFT code's match a calculation with all the electrons."}, "notes": ["Sites are numbered by element in the order of the structure's list, and are given only where an element's atoms differ by 0.05 e or more.", "A Bader charge is not an oxidation state: in a salt it's usually smaller, and in an alloy it also counts how the atoms share the space.", "Our own script averages the atoms' charges, and gives any maximum of the density on a bond between two like atoms of a non-metal or metalloid to those atoms.", "Electrons between the atoms, as in an electride, count as an atom's unless the density has a maximum there."], "structure": {"cell": {"a": 7.476, "b": 5.996, "c": 6.542, "beta": 109.31}, "sites": [["Zr", "4e", 0.3069, 0.171, 0.4341], ["Ti", "2a", 0, 0, 0], ["Ti", "4e", 0.2617, 0.6706, 0.2746], ["Ni", "4e", -0.0007, 0.1254, 0.6375], ["Ni", "4e", 0.4364, 0.5444, 0.6536]], "relaxed_in": "r²SCAN", "starting_structure": "a calculated one from the Alexandria database"}, "values": {"mean_charges_e": {"Zr": 1.46, "Ti": 1.22, "Ni": -1.64}, "charges_of_unlike_sites_e": {"Ti1": 1.15, "Ti2": 1.25, "Ni1": -1.61, "Ni2": -1.67}, "mean_basin_volumes_Å3": {"Zr": 14.7, "Ti": 11.0, "Ni": 19.0}}, "ground_state": {"method": "r²SCAN", "program": "our DFT code", "energy_above_hull_meV_per_atom": 43, "magnetic_order": "none"}, "run_times": {"this_property": ["Our DFT code, r²SCAN single point with Bader charges (18 atoms, 336 k-points): 61 s on 16 vCPUs (Intel Xeon)."]}}